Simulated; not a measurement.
{"property": "adsorption energy", "adsorbate": "F2", "adsorbate_name": "fluorine", "adsorbate_formula": "F2", "surface": "a free monolayer of WSe₂", "series": ["Adsorption of fluorinating gases on a free monolayer of WSe₂, changing the gas", "Adsorption of F2 on layered materials, changing the material"], "definition": "The energy of the slab with one adsorbate, less those of the relaxed clean slab and the free adsorbate, so that a negative one means binding. It has no zero-point, thermal or spin–orbit term.", "method": "Plane-wave PAW DFT, with a dipole correction and Gaussian smearing of 0.01 eV, extrapolated to none. r²SCAN+rVV10 relaxed the slabs at a cutoff of 570 eV with a shifted 2×2 mesh. rev-vdW-DF2, RPBE-D3, HSE06-D3 and ωB97M-V are self-consistent single points on those structures, at 510 eV (570 for ωB97M-V). D3 is the dftd3 library's, with zero damping for RPBE and Becke–Johnson damping for HSE06. The free adsorbate is in a box, at Γ. The DFT code's cutoffs are the middle of a smooth edge, and its single points have its search for lower electronic states. The slab's runs have no spin, and that with the adsorbate was tested for a magnetic state.", "slab": "The sheet has the bulk crystal's lattice, and one atom is held so that it can't drift. Its cell has 32 Se and 16 W, and one adsorbate on one side, which is 0.66 per nm².", "search": "The learned potential PET-MAD with D3 proposed poses from 80 starts and 24 further moves, and a second search proposed other sites for a product. DFT took a few steps in 14 trials, and went on to relax 8. The search was for the whole molecule, and didn't look for its reactions, whose products may lie much lower. Starts were put in contact, so a barrier may lie between the gas and a structure here.", "known_errors": "Against 9 measured energies of hydrocarbons, N₂ and CO on graphite or graphene, r²SCAN+rVV10 passed our check. It missed them by 0.01 eV on average (3% of their mean), and changes between like cases by 0.02 eV (7%). The other methods' errors in the energies were 6% in rev-vdW-DF2 and 6% in RPBE-D3. None of those adsorbates split or took the slab's atoms, so this case counts as unchecked. In 76 adsorptions of molecules on silicon and, less often, its oxide and nitride, mostly weak ones, the mean differences from our values corrected to CCSD(T) were 8% (0.05 eV) for r²SCAN+rVV10, 10% for rev-vdW-DF2, 12% for ωB97M-V, 15% for RPBE-D3 and 17% for HSE06-D3. In 70 random cases, two searches that were at least as thorough as this one differed by over 0.05 eV in five (by up to 1.2 eV, or about 50%), and in a sixth only one of them found a minimum with the molecule whole. So a lower structure is missed in a few per cent or more. In 25 cases, 1.3 to 2 times the area moved the energy by 0.02 eV on average (1%), and 0.19 at most. In 27 cases on nine crystalline faces, a slab half as thick again moved it by 0.01 eV on average (1%) and 0.08 at most, but on rutile TiO₂(110) the thickness moved it by up to 0.3 eV (12%).", "outcome": "No start stayed whole when DFT relaxed it, even one that began with no bond to the surface, so there is no value for the whole adsorbate. The rest is for the lowest product of those starts or of the same at other sites, which needn't be the lowest that there is.", "energy_of_that_product_eV": {"r²SCAN+rVV10": -2.04, "rev-vdW-DF2": -1.98, "RPBE-D3": -1.72, "HSE06-D3": -1.8, "ωB97M-V": -1.68}, "agreement": "The 5 functionals agree on the sign. They span 0.36 eV, or 18% of r²SCAN+rVV10's value.", "in_r²SCAN+rVV10": {"geometry": {"about": "A bond here is a distance within 0.4 Å of the sum of two covalent radii, or 0.3 Å with H.", "binding": "It is split into 2 × F (bonded to the surface's Se). Within the adsorbate 1 F–F bond opened.", "bonds_to_the_surface": {"adsorbate F to surface Se (which had bonds to 3 W)": {"ang": [1.84, 1.9], "bond_index_ICOBI": [0.48, 0.41]}}, "height_of_its_lowest_F_over_the_outermost_Se_ang": 1.4, "largest_move_in_the_slab_but_for_H_ang": {"Se": 0.15}, "shortest_distance_to_its_periodic_images_ang": 11.3}, "rVV10's_term_within_the_whole_eV": -0.16, "bader_charges_e": {"net_on_the_adsorbate's_atoms": -1.24, "at_its_closest_bonds_before_and_after": {"adsorbate F": [0.0, -0.61], "surface Se (which had bonds to 3 W)": [-0.59, 0.39]}}, "dipole_of_the_free_adsorbate_debye": 0.0, "shift_of_the_vacuum_level_on_adsorption_eV": 0.41, "other_relaxed_structures": [{"binding": "It is split into F (with no bond to the surface) and F (bonded to the surface's Se). Within the adsorbate 1 F–F bond opened.", "energy_from_the_same_zero_eV": -1.55}], "structure": {"about": "In Å, from the slab's nearest atom, with z along the outward normal.", "cell_ang": [[13.2, 0.0, 0.0], [-6.6, 11.431, 0.0], [0.0, 0.0, 20.0]], "adsorbate": ["F 1.07 -0.61 1.44", "F -0.89 0.50 1.53"], "nearest_atoms_of_the_slab": ["Se 0.00 0.00 0.00", "Se 3.36 0.01 0.05", "Se 1.67 -2.91 0.05", "Se -3.35 0.02 0.04", "Se -1.69 2.89 0.04", "W -1.72 0.99 -1.62", "W 1.70 0.98 -1.57", "W 0.00 -1.96 -1.57", "Se -1.68 -2.87 0.08", "Se 1.65 2.89 0.08"]}}, "orbital_levels_from_the_vacuum_eV": {"about": "A thin slab's edges differ from a thick crystal's, and may be those of either face. An empty level within 1.2 eV of the vacuum is left out.", "r²SCAN+rVV10": {"clean_slab_over_the_whole_zone": {"highest_filled": -5.35, "lowest_empty": -3.65}, "free_adsorbate": {"highest_filled": -9.88, "lowest_empty": -5.14}, "clean_slab_on_the_mesh": {"highest_filled": -5.4, "lowest_empty": -3.58}, "with_the_adsorbate_on_the_mesh": {"highest_filled": -5.78, "lowest_empty": -4.56, "shares_of_those_on_the_adsorbate": [0.01, 0.21]}}, "HSE06": {"clean_slab_over_the_whole_zone": {"highest_filled": -5.48, "lowest_empty": -3.44}, "free_adsorbate": {"highest_filled": -11.32, "lowest_empty": -4.13}, "clean_slab_on_the_mesh": {"highest_filled": -5.54, "lowest_empty": -3.36}, "with_the_adsorbate_on_the_mesh": {"highest_filled": -5.94, "lowest_empty": -4.28, "shares_of_those_on_the_adsorbate": [0.0, 0.19]}}}, "runs_below": "They are those on the slab with its adsorbate, and any that ran out of memory. The references' had like inputs, and are left out with their warnings. The first steps were stopped after six on purpose, which the DFT code can call a failure.", "run_times": ["search for poses with the learned potential PET-MAD-S 1.6.0 and D3 (50 atoms): 387 s on 16 vCPUs (AMD EPYC).", "r²SCAN+rVV10 first steps from several poses in the DFT code, 5 runs (50 atoms): 173 to 600 s each on 8 vCPUs (AMD EPYC, Intel Xeon).", "r²SCAN+rVV10 relaxation, 8 runs (50 atoms): 75 to 1,454 s each on 8 vCPUs (AMD EPYC, Intel Xeon).", "relaxations with a learned potential, and not DFT (50 atoms): 15 s on one shared H100.", "r²SCAN+rVV10 single point, 2 runs (50 atoms): 670 to 702 s each on 8 vCPUs (AMD EPYC).", "rev-vdW-DF2 and RPBE single points (50 atoms): 79 s on 8 vCPUs (Intel Xeon).", "HSE06 single point (50 atoms): 1,613 s on 8 vCPUs (AMD EPYC).", "run in the DFT code that needed more memory: 4,389 s on 8 vCPUs (Intel Xeon).", "ωB97M-V single point (50 atoms): 2,574 s on 16 vCPUs (Intel Xeon)."]}